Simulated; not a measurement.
{"formula": "Rb2Ce2USe6", "space_group": "C2/m", "property": "Bader charges", "method": {"name": "r²SCAN+rVV10, with Bader's analysis of the density", "program": "our DFT code", "known_error": "In our tests on over 100 crystals, our DFT code's and VASP's mean charges of an element differed by 0.01 e in the median, and by about 0.3 e at most, in perchlorates, where our DFT code's match a calculation with all the electrons."}, "notes": ["A Bader charge is not an oxidation state: in a salt it's usually smaller, and in an alloy it also counts how the atoms share the space.", "Our own script averages the atoms' charges, and gives any maximum of the density on a bond between two like atoms of a non-metal or metalloid to those atoms.", "The values leave out spin–orbit coupling.", "The remaining notes are on the crystal's structure and ground state.", "r²SCAN leaves the 4f electron of trivalent Ce at the Fermi level, which can make an insulator a metal. A partly filled 4f shell has several states in r²SCAN, and a calculation can end in one that is up to 0.1 eV per atom above the lowest.", "A partly filled 5f shell has several states in r²SCAN, and a calculation can end in one that is up to 0.1 eV per atom above the lowest, with another gap and another ranking of the magnetic orders.", "The ground state's moments on uranium are the spins alone, without the orbital moments that spin–orbit coupling brings. The real moments on uranium, and their order, may be quite different, or they may vanish.", "r²SCAN puts the filled 5f levels of uranium too high and the empty ones too low, so the real gap may be much wider than r²SCAN's.", "r²SCAN+rVV10 can choose the wrong magnetic order, or give one to a crystal that really has none."], "caution": "Some of these results are doubtful; see the notes after them.", "structure": {"cell": {"a": 7.477, "b": 12.903, "c": 8.365, "beta": 107.69}, "sites": [["Rb", "4g", 0, 0.1701, 0], ["Ce", "4h", 0, 0.3336, 0.5], ["U", "2c", 0, 0, 0.5], ["Se", "4i", 0.2517, 0, 0.304], ["Se", "8j", 0.2269, 0.1613, 0.6965]], "relaxed_in": "r²SCAN+rVV10", "starting_structure": "a calculated one from the Alexandria database"}, "values": {"mean_charges_e": null}, "ground_state": {"method": "r²SCAN+rVV10", "program": "our DFT code", "energy_above_hull_meV_per_atom": 25, "magnetic_order": "ferromagnetic", "kind_of_order_is_decided_in_this_method": false}, "notes_on_the_results": {"notes": ["A run for this analysis departs from the ground state's: a moment differs by 4.00 μB. So one of the two isn't converged, or they are in different states. For that reason its figures, which follow, don't count as the crystal's values.", "Bader charges, in e, as each element's mean: Rb +0.81, Ce +1.81, U +2.01 and Se −1.21.", "The atoms' regions have mean volumes, in Å³, of: Rb 29.8, Ce 21.5, U 21.1 and Se 40.3. They leave out 5% of the cell, where the density is under 0.001 electrons per bohr³.", "The remaining notes are on the crystal's structure and ground state.", "The magnetic order is undecided, since no other order was obtained on this structure."]}, "run_times": {"this_property": ["Our DFT code, r²SCAN+rVV10 single point with Bader charges, with its SCF unconverged (22 atoms, 48 k-points, spin-polarised): 8.5 min on 16 vCPUs (Intel Xeon).", "Our DFT code, r²SCAN+rVV10 single point with Bader charges (22 atoms, 48 k-points, spin-polarised): 25 min on 32 vCPUs (Intel Xeon).", "Together these used 16 vCPU-hours."]}}